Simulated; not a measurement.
{"formula": "TiGe2O6", "space_group": "C2/c", "property": "band gap", "method": {"name": "HSE06, without phonons or spin–orbit coupling, but for the values that name the coupling", "program": "dft", "known_error": "In our tests on 35 oxides of early transition metals to which it gave over 4 eV, HSE06's gap was always wider than the measured one, mostly an edge of absorption, by 1.0 eV on average."}, "notes": ["HSE06's band edges were sought on its k-mesh, at points where the ground state's bands lie at or near their edges, and where its own levels pointed to a narrower gap. So a place that symmetry doesn't fix is usually taken from those bands, and is only rough.", "Coordinates of k are in the reciprocal axes of the conventional cell."], "caution": "The crystal's structure or ground state is in some doubt; see the notes after the results.", "values": {"band_gap_eV": 5.13, "gap_type": "indirect", "valence_top_at": "zone-boundary point k = (1, 0, 0)", "conduction_bottom_at": "near k = (0, 0.62, 0)", "least_direct_gap_eV": 5.19, "least_direct_gap_at": "zone-boundary point k = (1, 0, 0)", "band_gap_with_spin_orbit_eV": 5.13}, "structure": {"cell": {"a": 9.968, "b": 8.89, "c": 5.553, "beta": 109.84}, "sites": [["Ti", "4e", 0, 0.1019, 0.25], ["Ge", "8f", 0.2049, 0.4139, 0.257], ["O", "8f", 0.1076, 0.0681, 0.6252], ["O", "8f", 0.1345, 0.5232, 0.4442], ["O", "8f", 0.1418, 0.23, 0.2447]], "relaxed_in": "r²SCAN", "starting_structure": "a calculated one from the Materials Project"}, "ground_state": {"method": "r²SCAN", "program": "dft", "energy_above_hull_meV_per_atom": 51, "band_gap_eV": 3.81, "magnetic_order": "none"}, "notes_on_the_results": {"notes": ["At their nearest, the two edges' k-points lie 0.27 Å⁻¹ apart.", "Spin–orbit coupling doesn't change the gap in r²SCAN on this structure, and so is taken not to change HSE06's.", "The remaining notes are on the crystal's structure and ground state.", "The crystal's relaxation moved far from the starting structure."]}, "run_times": {"this_property": ["HSE06 single point with band energies (18 atoms, 30 k-points, bands at 3 k-points): 63 s on 16 vCPUs (AMD EPYC).", "r²SCAN+SOC single point with band energies (18 atoms, 36 k-points, with a search for the band edges over many further k-points): 3.1 min on 16 vCPUs (AMD EPYC).", "Together these used 66 vCPU-minutes.", "Of these, the runs added for a study of the band edges with spin–orbit coupling (methods run: r²SCAN+SOC) used 49 vCPU-minutes.", "A calculation may also rest on runs that weren't added for it."]}}